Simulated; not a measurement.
{"formula": "CaMg2MoN4", "space_group": "Pmn2_1", "property": "Pockels effect", "method": {"name": "r²SCAN perturbation theory for χ⁽²⁾, the Raman tensors, the Born charges and the vibrations at Γ, in a clamped cell at 0 K and at low optical frequency", "program": "The DFT code, with our own scripts for combining those by Veithen, Gonze and Ghosez's formula", "known_error": "In our tests on ten bulk crystals with gaps over 1.5 eV in r²SCAN, a main entry was typically 16% from the measured one and 0.6 to 1.3 times it, but three or four times off against films of AlN and GaN, and other entries were rougher."}, "notes": ["r is in Voigt's notation, with x, y and z along a, b and c. Symmetry gives the entries that aren't listed, and all change sign in the inverted crystal.", "Each largest value is over all polarisations of the light and directions of the field. The field's sense, which isn't given, is the one that makes r positive, and its parts' signs follow that.", "A field E changes the refractive index n by −n³rE/2.", "The remaining notes are on the crystal's structure and ground state.", "The gap in r²SCAN is typically 20 to 30% too narrow, by our tests."], "values": {"largest_r_pm_per_V": 1.28, "largest_n3r_pm_per_V": 14.3, "largest_n3r_over_the_permittivity_along_the_field_pm_per_V": 1.29, "of_the_largest_r": {"light_polarised": "along a", "field": "along c", "electrons_part_pm_per_V": 0.97, "ions_part_pm_per_V": 0.31, "clamped_permittivity_along_the_field": 11.5, "vibrations_that_give_most": [{"frequency_cm-1": 467, "part_pm_per_V": 0.4, "kinetic_energy": "86% on N"}, {"frequency_cm-1": 714, "part_pm_per_V": -0.26, "kinetic_energy": "86% on N and 14% on Mo"}, {"frequency_cm-1": 217, "part_pm_per_V": 0.17, "kinetic_energy": "77% on Ca and 13% on Mo"}]}, "of_the_largest_n3r_over_the_permittivity": {"light_polarised": "at θ = 61° from z and φ = 0° from x", "field": "at θ = 57° from z and φ = 0° from x", "refractive_index": 2.236, "r_pm_per_V": 1.17, "electrons_part_pm_per_V": 1.0, "ions_part_pm_per_V": 0.17, "clamped_permittivity_along_the_field": 10.2, "vibrations_that_give_most": [{"frequency_cm-1": 467, "part_pm_per_V": 0.17, "kinetic_energy": "86% on N"}, {"frequency_cm-1": 542, "part_pm_per_V": 0.13, "kinetic_energy": "86% on N and 13% on Mg"}]}, "r_pm_per_V": {"r13": -1.28, "r51": -1.02, "r33": 0.69, "r23": -0.63, "r42": -0.54}, "electrons_parts_pm_per_V": {"r13": -0.97, "r51": -0.97, "r33": 0.72, "r23": -0.63, "r42": -0.6}, "ions_parts_pm_per_V": {"r13": -0.31, "r51": -0.06, "r33": -0.03, "r23": 0.0, "r42": 0.06}, "refractive_indices_for_light_polarised": {"along a": 2.233, "along b": 2.186, "along c": 2.243}}, "structure": {"cell": {"a": 7.186, "b": 5.843, "c": 5.317}, "sites": [["Ca", "2a", 0, 0.1676, 0], ["Mg", "4b", 0.2464, 0.3306, 0.4831], ["Mo", "2a", 0, 0.8128, 0.4731], ["N", "2a", 0, 0.1317, 0.5379], ["N", "2a", 0, 0.7837, 0.1267], ["N", "4b", 0.2117, 0.6689, 0.5936]], "relaxed_in": "r²SCAN", "starting_structure": "a calculated one from the Alexandria database"}, "ground_state": {"method": "r²SCAN", "program": "dft", "energy_above_hull_meV_per_atom": 1, "magnetic_order": "none"}, "notes_on_the_results": {"notes": ["The electrons' response keeps r²SCAN's own gap, which is about 3.5 eV on its k-mesh, though a mesh can miss the band edges. The cell is clamped, as above its acoustic resonances, so the part that a piezoelectric strain adds is left out.", "The product n³r is largest for about the same light and field as r."]}, "run_times": {"this_property": ["r²SCAN DFPT Raman tensors and χ⁽²⁾ with their ground state (16 atoms, 3×3×3 k-mesh, 48-point k-mesh for the density and further k-points of its own for the field's response): 1.8 min on 16 vCPUs (Intel Xeon).", "r²SCAN DFPT Γ-point phonons, permittivity and Born charges with their ground state (16 atoms, 48 k-points, further k-points of its own for the field's response): 32 s on 16 vCPUs (Intel Xeon).", "Together these used 37 vCPU-minutes."]}}